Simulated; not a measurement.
{"material": "amorphous SiO₂/largely crystalline HfO₂ with an oxide layer of 75% Mo and 25% Pb", "family": "dipole layers between amorphous silica and largely crystalline hafnia", "design": {"dopant": "Mo", "codopant": "Pb", "share": 25}, "added_cations_1e14_per_cm2": {"Mo": 5.44, "Pb": 1.81}, "method": "Learned potentials made this structure. NEP89 quenched the two films, and PET-MAD relaxed them, and then, with every mass set to 25 u, melted the middle of the stack at 5000 K, held it at 3200 K for 4.5 ps, cooled it to 1400 K in 9 ps and then to 100 K, and relaxed it. r²SCAN at 500 eV (PAW, Γ point, dipole correction) then relaxed it for up to 12 steps, towards 0.12 eV/Å. Atoms tagged 0 stayed where the potentials put them, and those tagged 2 moved as one body. The undoped stacks' and crystalline oxides' values were calculated beforehand in the DFT code, with the same PAW files. A threshold shift is the vacuum step of a blank, which is the same stack with a layer of HfO₂, less this stack's.", "check_against_measurements": "This method missed its check: for six elements, differences between mean shifts were 0.32 V off, where 0.25 was allowed and predicting no change gives 0.44. That supports a large change's direction, and not its size. The other quantities are unchecked. No measured shift was compared for Mo. No measured shift was compared for Pb.", "limits": "There is no silicon channel, gate metal or fixed charge, and the layer was put at the interface by hand. The potentials have no explicit long-range electrostatics. PET-MAD's energies favour large dipoles more than r²SCAN's do, so it probably exaggerates differences between layers. The slab's free faces can set its gap. The melt's height is fixed by an assumed volume for each oxide, which the added thickness mostly repeats.", "note": "This is one small glass. Its step scatters from glass to glass by 0.6 to 1.2 V, depending on the layer, so only the mean of many is a prediction. A state's shares are as the DFT code divides it among the atoms, and another division would give other shares.", "zero_of_the_shifts": "The blank only adds HfO₂ to HfO₂, which should shift nothing, yet its vacuum step lies 0.26 ± 0.05 V from that of the stack with no layer, for an unknown cause. So the zero of these shifts is unsure by about that much, and those from the blank were mostly more negative than the measured ones.", "threshold_shift_of_all_cells_V": {"mean": -0.467, "standard_error": 0.072, "cells": 124, "mean_from_the_stack_with_no_layer": -0.209}, "r2SCAN": {"vacuum_step_hafnia_less_silica_eV": -2.226, "slab_gap_eV": 2.384, "highest_filled_state_shares": {"O": 0.84, "Si": 0.03, "Hf": 0.0, "Mo": 0.01, "Pb": 0.11}, "lowest_empty_state_shares": {"O": 0.37, "Si": 0.0, "Hf": 0.06, "Mo": 0.57, "Pb": 0.0}, "threshold_shift_V": 0.32, "largest_force_left_eV_per_angstrom": 0.109, "dopants": {"Mo": {"effective_coordination_number": 4.31, "oxygen_bond_angstrom": 1.819, "share_of_its_oxygens_on_Si": 0.3, "share_of_its_oxygens_on_Hf": 0.41}, "Pb": {"effective_coordination_number": 2.55, "oxygen_bond_angstrom": 2.251, "share_of_its_oxygens_on_Si": 0.57, "share_of_its_oxygens_on_Hf": 0.0}}, "Si_O_Si_bridges": 41, "oxygens_on_one_Si": 14, "O_O_bonds": 0}, "structure_from_the_learned_potentials": {"cell_angstrom": [10.5, 10.5, 31.0], "elements": "O O O O O Si O Si O O O O Si O Si O Si O Si O O O O Si O Si Si Si O Si O O O Si O Si Si O Si Si O O Si O O Si O Si O O O O O O O Si Si O O O O Si O O O O O O Si O O Si O Hf O O O O Hf Hf O O Hf O O Hf O O Hf O Hf O O O O O Hf O Hf O O O O O O O Hf O O O Hf Hf Hf O O Hf O Hf Hf O O O Hf Hf Hf O O O O O O Hf Hf Hf O O Hf O O O O O O Hf O O O O O O O O Mo Mo Mo Pb O Mo O O Mo Mo O O Pb O O O O O O O", "tags": "0001011101010110011000000001011011100000001011011100110001011111101111011222212112112211212122221211222212212112211212122211112221121112111112121111111111111111111111111111", "positions_angstrom": [[1.98, 3.914, 8.188], [7.871, 2.614, 8.306], [5.545, 5.747, 6.81], [4.384, 7.533, 9.998], [4.013, 0.08, 6.23], [1.687, 1.573, 12.251], [1.442, 5.562, 12.693], [8.391, 3.023, 12.409], [9.98, 6.447, 5.428], [8.133, 2.0, 13.664], [4.756, 4.007, 8.578], [4.424, 3.25, 13.788], [0.583, 4.335, 8.918], [6.027, 9.09, 10.809], [4.55, 2.249, 12.521], [0.914, 9.46, 9.167], [7.845, 2.907, 6.691], [7.796, 6.705, 11.651], [2.013, 0.024, 9.75], [8.814, 4.104, 6.17], [8.344, 1.584, 5.855], [6.611, 7.559, 8.487], [1.002, 4.284, 5.774], [5.262, 9.753, 6.846], [1.362, 9.98, 6.654], [8.335, 0.04, 6.378], [10.143, 5.045, 6.268], [6.905, 0.792, 13.82], [5.351, 8.254, 6.222], [2.941, 5.926, 12.161], [7.569, 9.892, 13.55], [2.798, 0.661, 8.481], [5.868, 5.306, 10.495], [5.327, 1.103, 20.404], [0.708, 1.154, 13.424], [9.176, 7.733, 6.066], [5.084, 4.227, 7.008], [10.095, 8.07, 7.363], [2.203, 3.553, 6.6], [0.196, 9.522, 7.719], [6.27, 3.27, 6.44], [4.989, 9.603, 8.433], [4.11, 4.649, 14.537], [9.394, 0.018, 7.633], [8.502, 2.212, 10.979], [4.629, 4.339, 10.187], [2.123, 1.965, 6.295], [0.668, 4.391, 11.897], [1.379, 0.146, 18.429], [8.318, 4.594, 9.997], [6.756, 10.362, 6.717], [8.835, 9.25, 5.449], [0.175, 5.86, 15.848], [3.251, 1.276, 12.568], [10.26, 2.956, 9.09], [2.582, 0.539, 6.882], [6.294, 7.138, 6.94], [3.23, 9.96, 10.687], [7.734, 7.048, 6.259], [3.324, 5.145, 10.782], [4.675, 2.963, 11.057], [7.34, 5.296, 11.142], [7.249, 4.147, 12.336], [9.807, 3.855, 12.628], [1.229, 0.913, 10.82], [10.331, 5.324, 7.871], [1.68, 3.154, 11.915], [0.575, 4.991, 10.387], [8.709, 3.068, 9.598], [4.059, 5.729, 13.31], [3.7, 4.014, 6.192], [5.581, 8.415, 9.375], [6.746, 5.446, 20.781], [1.799, 7.308, 24.044], [5.296, 0.624, 25.572], [0.048, 0.938, 23.746], [5.295, 3.432, 25.51], [5.353, 5.034, 15.544], [8.799, 2.057, 24.039], [3.335, 8.822, 21.425], [8.06, 5.89, 17.739], [1.796, 0.625, 25.567], [5.452, 6.548, 19.802], [5.492, 7.637, 17.874], [5.3, 8.685, 25.518], [5.299, 7.309, 24.048], [8.811, 7.501, 21.972], [1.792, 2.184, 21.949], [3.549, 9.973, 25.143], [3.568, 8.07, 19.596], [0.05, 9.975, 25.142], [3.024, 2.819, 19.762], [3.548, 0.939, 23.752], [8.799, 5.872, 25.569], [5.294, 5.871, 25.572], [7.052, 8.717, 23.567], [3.231, 3.924, 21.358], [0.048, 6.191, 23.75], [0.087, 3.426, 21.461], [3.956, 0.273, 20.827], [1.797, 5.871, 25.565], [3.548, 6.192, 23.749], [1.795, 3.432, 25.504], [7.048, 6.192, 23.756], [5.403, 2.42, 21.485], [3.542, 3.461, 23.554], [0.046, 4.721, 25.134], [4.759, 9.014, 13.134], [0.048, 8.712, 23.564], [9.024, 10.006, 21.393], [0.081, 8.602, 21.446], [3.544, 4.722, 25.136], [5.297, 2.057, 24.043], [8.776, 2.298, 21.936], [1.833, 7.579, 21.974], [7.05, 9.975, 25.148], [1.489, 4.771, 21.431], [1.797, 2.056, 24.036], [7.263, 3.643, 21.258], [1.801, 8.683, 25.513], [8.797, 3.433, 25.508], [0.043, 3.463, 23.551], [9.365, 6.127, 19.299], [7.377, 8.555, 17.708], [8.701, 1.015, 20.058], [4.084, 9.936, 16.872], [7.046, 3.466, 23.557], [7.048, 0.942, 23.758], [8.8, 8.684, 25.521], [0.04, 1.943, 20.003], [4.082, 5.514, 20.692], [7.046, 4.722, 25.141], [7.31, 8.792, 21.456], [3.493, 8.043, 17.658], [7.09, 3.171, 16.885], [8.803, 0.626, 25.569], [1.993, 1.189, 20.092], [10.368, 7.771, 19.702], [5.347, 7.952, 21.65], [6.814, 10.365, 17.58], [9.186, 4.66, 20.694], [3.557, 8.715, 23.562], [1.295, 3.401, 16.998], [8.799, 7.311, 24.049], [5.674, 5.012, 18.304], [1.543, 8.443, 17.074], [2.706, 4.741, 15.314], [9.234, 10.157, 18.618], [7.341, 7.79, 15.804], [7.501, 2.543, 19.672], [5.133, 1.325, 18.818], [0.425, 5.41, 18.397], [5.211, 0.835, 16.931], [8.868, 6.841, 15.537], [1.484, 5.1, 16.836], [10.276, 2.147, 15.091], [7.37, 7.851, 19.666], [0.206, 9.599, 17.5], [9.403, 8.058, 17.14], [4.313, 2.223, 16.562], [4.213, 8.732, 11.571], [6.664, 4.796, 16.855], [10.408, 10.498, 16.066], [2.924, 6.142, 17.477], [8.556, 8.751, 11.949], [1.59, 9.954, 21.144], [2.861, 7.544, 11.967], [5.85, 1.312, 12.695], [9.387, 7.474, 14.043], [6.65, 0.153, 20.702], [6.173, 0.858, 15.282], [8.036, 5.277, 15.282]]}, "structure_after_r2SCAN": {"cell_angstrom": [10.5, 10.5, 31.0], "elements": "O O O O O Si O Si O O O O Si O Si O Si O Si O O O O Si O Si Si Si O Si O O O Si O Si Si O Si Si O O Si O O Si O Si O O O O O O O Si Si O O O O Si O O O O O O Si O O Si O Hf O O O O Hf Hf O O Hf O O Hf O O Hf O Hf O O O O O Hf O Hf O O O O O O O Hf O O O Hf Hf Hf O O Hf O Hf Hf O O O Hf Hf Hf O O O O O O Hf Hf Hf O O Hf O O O O O O Hf O O O O O O O O Mo Mo Mo Pb O Mo O O Mo Mo O O Pb O O O O O O O", "tags": "0001011101010110011000000001011011100000001011011100110001011111101111011222212112112211212122221211222212212112211212122211112221121112111112121111111111111111111111111111", "positions_angstrom": [[1.98, 3.914, 8.188], [7.871, 2.614, 8.306], [5.545, 5.747, 6.81], [4.468, 7.506, 10.061], [4.013, 0.08, 6.23], [1.896, 1.554, 12.218], [1.656, 5.477, 12.72], [8.563, 3.037, 12.388], [9.98, 6.447, 5.428], [8.292, 1.944, 13.57], [4.756, 4.007, 8.578], [4.881, 3.034, 13.682], [0.583, 4.335, 8.918], [6.035, 9.156, 10.781], [4.824, 2.092, 12.37], [0.914, 9.46, 9.167], [7.845, 2.907, 6.691], [7.856, 6.762, 11.57], [2.046, -0.012, 9.752], [8.814, 4.104, 6.17], [8.344, 1.584, 5.855], [6.611, 7.559, 8.487], [1.002, 4.284, 5.774], [5.262, 9.753, 6.846], [1.362, 9.98, 6.654], [8.335, 0.04, 6.378], [10.143, 5.045, 6.268], [7.2, 0.641, 13.513], [5.351, 8.254, 6.222], [3.151, 5.853, 12.191], [7.999, 9.812, 13.236], [2.798, 0.661, 8.481], [5.974, 5.268, 10.495], [6.157, 0.704, 20.056], [0.972, 1.145, 13.435], [9.176, 7.733, 6.066], [5.084, 4.227, 7.008], [10.095, 8.07, 7.363], [2.203, 3.553, 6.6], [0.196, 9.522, 7.719], [6.27, 3.27, 6.44], [4.989, 9.603, 8.433], [4.533, 4.421, 14.41], [9.394, 0.018, 7.633], [8.547, 2.228, 10.958], [4.735, 4.311, 10.174], [2.123, 1.965, 6.295], [0.87, 4.34, 11.885], [2.029, -0.359, 18.166], [8.402, 4.619, 9.964], [6.756, 10.362, 6.717], [8.835, 9.25, 5.449], [0.673, 5.489, 15.655], [3.468, 1.204, 12.463], [10.26, 2.956, 9.09], [2.582, 0.539, 6.882], [6.294, 7.138, 6.94], [3.187, 9.815, 10.682], [7.734, 7.048, 6.259], [3.443, 5.102, 10.78], [4.854, 2.898, 10.966], [7.448, 5.312, 11.121], [7.454, 4.202, 12.349], [10.009, 3.789, 12.59], [1.314, 0.921, 10.822], [10.331, 5.324, 7.871], [1.909, 3.126, 11.879], [0.677, 4.971, 10.396], [8.722, 3.074, 9.582], [4.341, 5.544, 13.248], [3.7, 4.014, 6.192], [5.595, 8.425, 9.379], [7.885, 5.156, 20.108], [2.658, 6.891, 23.653], [6.156, 0.208, 25.181], [0.908, 0.521, 23.354], [6.154, 3.015, 25.119], [5.816, 4.842, 15.365], [9.659, 1.641, 23.648], [4.183, 8.414, 21.07], [8.651, 5.498, 17.439], [2.656, 0.208, 25.176], [6.287, 6.169, 19.464], [6.186, 7.177, 17.533], [6.159, 8.268, 25.127], [6.159, 6.892, 23.657], [9.641, 7.081, 21.533], [2.664, 1.744, 21.568], [4.409, 9.557, 24.752], [4.374, 7.486, 19.329], [0.909, 9.559, 24.75], [3.886, 2.348, 19.372], [4.407, 0.522, 23.361], [9.658, 5.456, 25.178], [6.153, 5.454, 25.18], [7.912, 8.3, 23.176], [4.167, 3.413, 20.987], [0.907, 5.774, 23.359], [0.992, 3.077, 21.08], [4.817, -0.182, 20.44], [2.656, 5.455, 25.174], [4.407, 5.775, 23.358], [2.654, 3.015, 25.113], [7.907, 5.776, 23.365], [6.232, 1.977, 21.168], [4.401, 3.045, 23.163], [0.905, 4.304, 24.743], [4.899, 9.064, 13.173], [0.907, 8.295, 23.172], [9.89, 9.623, 21.023], [0.936, 8.198, 21.027], [4.404, 4.305, 24.745], [6.156, 1.64, 23.652], [9.615, 1.918, 21.56], [2.664, 7.168, 21.588], [7.909, 9.558, 24.757], [2.464, 4.34, 21.023], [2.656, 1.64, 23.645], [8.141, 3.317, 20.893], [2.661, 8.266, 25.122], [9.656, 3.016, 25.117], [0.902, 3.046, 23.16], [9.77, 5.841, 19.182], [8.016, 8.242, 17.281], [9.546, 0.66, 19.7], [4.655, 9.484, 16.802], [7.906, 3.049, 23.166], [7.908, 0.526, 23.367], [9.659, 8.267, 25.13], [0.886, 1.593, 19.632], [5.335, 4.91, 20.639], [7.906, 4.306, 24.75], [8.158, 8.458, 21.088], [4.161, 7.478, 17.383], [7.555, 2.812, 16.49], [9.662, 0.209, 25.178], [2.792, 0.76, 19.691], [11.04, 7.441, 19.286], [6.214, 7.544, 21.307], [7.433, 9.999, 17.019], [10.037, 4.316, 20.568], [4.416, 8.298, 23.171], [1.655, 2.975, 16.751], [9.659, 6.894, 23.658], [6.273, 4.576, 18.064], [2.238, 7.973, 16.756], [3.16, 4.404, 15.234], [9.868, 9.836, 18.222], [7.946, 7.402, 15.441], [8.361, 2.228, 19.332], [6.008, 0.982, 18.494], [0.851, 4.992, 18.219], [5.694, 0.446, 16.66], [9.454, 6.405, 15.209], [1.911, 4.682, 16.728], [10.429, 1.723, 15.185], [8.117, 7.545, 19.283], [0.887, 9.094, 17.182], [10.008, 7.696, 16.759], [4.631, 1.748, 16.473], [4.328, 8.744, 11.62], [7.21, 4.455, 16.562], [11.179, 10.018, 15.755], [3.412, 5.644, 17.425], [9.077, 8.527, 11.835], [2.454, 9.541, 20.787], [3.082, 7.469, 12.119], [6.108, 1.116, 12.405], [9.964, 7.026, 13.703], [7.505, -0.209, 20.348], [6.403, 0.584, 14.941], [8.558, 4.868, 14.983]]}, "run_times": ["melt and quench of 2 cells with the learned potential PET-MAD, 64 runs (172 atoms): 2,298 to 9,386 s each on 4 vCPUs (AMD EPYC, Intel Xeon).", "r²SCAN relaxation, 128 runs (172 atoms): 112 to 1,208 s each on 16 vCPUs (AMD EPYC, Intel Xeon).", "HSE06 single point, 4 runs (172 atoms): 526 to 946 s each on 16 vCPUs (AMD EPYC, Intel Xeon)."]}